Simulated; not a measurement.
{"formula": "K2UO2(C2O4)(SO4)·3H2O", "space_group": "P-1", "property": "electric field gradients and quadrupole couplings", "method": {"name": "r²SCAN+U (U = 1 eV on uranium)", "program": "dft", "known_error": "In our tests on 74 crystals, none a known magnet or with a U, 83 quadrupole couplings lay typically 10% from the measured ones, but small ones can be far off, and in four salts with nearly degenerate d orbitals Fe's Mössbauer splittings were mostly 1.6 to 3 times too large."}, "notes": ["The gradients are for atoms at rest. Vzz is the tensor's principal value of largest size. A coupling is the size of eQVzz/h, for the isotope's tabulated quadrupole moment Q (Stone, IAEA, INDC(NDS)-0833, 2021). A site's number counts its element's sites in the structure's order. The gradients are calculated with harder PAW data than usual, which can change the gradients at elements other than U by about a tenth.", "Spin–orbit coupling is left out, which can move the gradients at and beside U. In our tests it moved some heavy elements' by next to nothing, and Bi's in Bi₂Se₃ by over half.", "Our tests had no ²H. Where water or a CH₃, NH₃ or NH₄ group turns, a measured coupling is an average, and can be far smaller.", "The remaining notes are on the crystal's structure and ground state.", "In our tests on UO₂, CeO₂ and CeF₃, the gap in r²SCAN+U was about 1 to 3 eV too narrow (against the measured gaps in Chen and Kaltsoyannis, J. Phys. Chem. C 126, 11426, 2022; Lukens et al., Chemical Science, 2023; and Itoh et al., Journal of Luminescence, 2009).", "With spin–orbit coupling a gap in r²SCAN+U is usually too narrow, so it needn't be nearer the real one than the gap without."], "caution": "Some of these results are doubtful; see the notes after them.", "values": {"sites": {"K1": {"Vzz_1e21_V_per_m2": -1.19, "asymmetry": 0.92, "isotope": "39K", "quadrupole_coupling_size_MHz": 1.74, "highest_NQR_line_MHz": 0.984}, "K2": {"Vzz_1e21_V_per_m2": -2.17, "asymmetry": 0.59, "isotope": "39K", "quadrupole_coupling_size_MHz": 3.17, "highest_NQR_line_MHz": 1.67}, "U": {"Vzz_1e21_V_per_m2": 108, "asymmetry": 0.16, "Vzz_axis": "towards a neighbouring O"}, "H1": {"Vzz_1e21_V_per_m2": 3.98, "asymmetry": 0.12, "isotope": "2H", "quadrupole_coupling_size_MHz": 0.275, "highest_NQR_line_MHz": 0.215}, "H2": {"Vzz_1e21_V_per_m2": 3.91, "asymmetry": 0.1, "isotope": "2H", "quadrupole_coupling_size_MHz": 0.27, "highest_NQR_line_MHz": 0.21}, "H3": {"Vzz_1e21_V_per_m2": 3.92, "asymmetry": 0.13, "isotope": "2H", "quadrupole_coupling_size_MHz": 0.271, "highest_NQR_line_MHz": 0.212}, "H4": {"Vzz_1e21_V_per_m2": 3.47, "asymmetry": 0.14, "isotope": "2H", "quadrupole_coupling_size_MHz": 0.24, "highest_NQR_line_MHz": 0.188}, "H5": {"Vzz_1e21_V_per_m2": 3.32, "asymmetry": 0.11, "isotope": "2H", "quadrupole_coupling_size_MHz": 0.23, "highest_NQR_line_MHz": 0.178}, "H6": {"Vzz_1e21_V_per_m2": 3.93, "asymmetry": 0.12, "isotope": "2H", "quadrupole_coupling_size_MHz": 0.271, "highest_NQR_line_MHz": 0.212}, "C1": {"Vzz_1e21_V_per_m2": 4.51, "asymmetry": 0.07}, "C2": {"Vzz_1e21_V_per_m2": 4.7, "asymmetry": 0.12}, "S": {"Vzz_1e21_V_per_m2": 4.47, "asymmetry": 0.11, "isotope": "33S", "quadrupole_coupling_size_MHz": 7.5, "highest_NQR_line_MHz": 3.76}, "O1": {"Vzz_1e21_V_per_m2": -10.9, "asymmetry": 0.66, "isotope": "17O", "quadrupole_coupling_size_MHz": 6.75, "highest_NQR_line_MHz": 1.89}, "O2": {"Vzz_1e21_V_per_m2": 1.27, "asymmetry": 0.31, "isotope": "17O", "quadrupole_coupling_size_MHz": 0.785, "highest_NQR_line_MHz": 0.231}, "O3": {"Vzz_1e21_V_per_m2": -15.0, "asymmetry": 0.8, "isotope": "17O", "quadrupole_coupling_size_MHz": 9.29, "highest_NQR_line_MHz": 2.54}, "O4": {"Vzz_1e21_V_per_m2": 12.9, "asymmetry": 0.06, "isotope": "17O", "quadrupole_coupling_size_MHz": 7.99, "highest_NQR_line_MHz": 2.39}, "O5": {"Vzz_1e21_V_per_m2": -11.2, "asymmetry": 0.63, "isotope": "17O", "quadrupole_coupling_size_MHz": 6.95, "highest_NQR_line_MHz": 1.96}, "O6": {"Vzz_1e21_V_per_m2": 13.3, "asymmetry": 0.08, "isotope": "17O", "quadrupole_coupling_size_MHz": 8.21, "highest_NQR_line_MHz": 2.46}, "O7": {"Vzz_1e21_V_per_m2": -13.1, "asymmetry": 0.9, "isotope": "17O", "quadrupole_coupling_size_MHz": 8.13, "highest_NQR_line_MHz": 2.19}, "O8": {"Vzz_1e21_V_per_m2": 12.9, "asymmetry": 0.06, "isotope": "17O", "quadrupole_coupling_size_MHz": 7.98, "highest_NQR_line_MHz": 2.39}, "O9": {"Vzz_1e21_V_per_m2": -10.9, "asymmetry": 0.67, "isotope": "17O", "quadrupole_coupling_size_MHz": 6.73, "highest_NQR_line_MHz": 1.88}, "O10": {"Vzz_1e21_V_per_m2": -10.7, "asymmetry": 0.74, "isotope": "17O", "quadrupole_coupling_size_MHz": 6.64, "highest_NQR_line_MHz": 1.83}, "O11": {"Vzz_1e21_V_per_m2": -14.3, "asymmetry": 0.82, "isotope": "17O", "quadrupole_coupling_size_MHz": 8.87, "highest_NQR_line_MHz": 2.42}, "O12": {"Vzz_1e21_V_per_m2": 12.7, "asymmetry": 0.12, "isotope": "17O", "quadrupole_coupling_size_MHz": 7.87, "highest_NQR_line_MHz": 2.35}, "O13": {"Vzz_1e21_V_per_m2": 0.95, "asymmetry": 0.19, "isotope": "17O", "quadrupole_coupling_size_MHz": 0.591, "highest_NQR_line_MHz": 0.176}}}, "structure": {"cell": {"a": 5.767, "b": 9.521, "c": 11.844, "alpha": 89.15, "beta": 85.33, "gamma": 82.14}, "sites": [["K", "2i", 0.2067, 0.3519, 0.0729], ["K", "2i", 0.2455, 0.9845, 0.8577], ["U", "2i", 0.2268, 0.7663, 0.3976], ["H", "2i", -0.0152, 0.2323, 0.3079], ["H", "2i", 0.1653, 0.4462, 0.7755], ["H", "2i", 0.1878, 0.1125, 0.2829], ["H", "2i", 0.3483, 0.643, 0.7977], ["H", "2i", 0.372, 0.4388, 0.8529], ["H", "2i", 0.5528, 0.2633, 0.2973], ["C", "2i", 0.0305, 0.5179, 0.5597], ["C", "2i", 0.5003, 0.9601, 0.5566], ["S", "2i", 0.2667, 0.7696, 0.094], ["O", "2i", 0.0292, 0.562, 0.3614], ["O", "2i", 0.0472, 0.13, 0.5636], ["O", "2i", 0.0567, 0.1671, 0.2492], ["O", "2i", 0.0731, 0.8081, 0.0219], ["O", "2i", 0.1341, 0.6245, 0.5679], ["O", "2i", 0.1661, 0.8136, 0.2146], ["O", "2i", 0.212, 0.4851, 0.8439], ["O", "2i", 0.3452, 0.6161, 0.0949], ["O", "2i", 0.4134, 0.8466, 0.5611], ["O", "2i", 0.4116, 0.9849, 0.3641], ["O", "2i", 0.4523, 0.715, 0.7826], ["O", "2i", 0.463, 0.849, 0.0632], ["O", "2i", 0.5013, 0.3396, 0.6387]], "relaxed_in": "r²SCAN+U (U = 1 eV on uranium)", "starting_structure": "a measured one from the Crystallography Open Database"}, "ground_state": {"method": "r²SCAN+U", "program": "dft", "energy_above_hull_meV_per_atom": 33, "magnetic_order": "none"}, "notes_on_the_results": {"notes": ["Where the asymmetry is near 1, Vzz's sign and axis say little."]}, "run_times": {"this_property": ["r²SCAN+U single point with electric field gradients (50 atoms, 72 k-points, 800 eV cutoff): 3.2 min on 16 vCPUs (Intel Xeon)."]}}